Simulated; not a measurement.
{"material": "amorphous Y₀.₈Pr₀.₂O₁.₅ on Si", "family": "amorphous insulators on silicon, germanium and other cubic channels", "design": {"channel": "Si", "host": "Y", "guest": "Pr", "share": 0.2, "nitrogen": 0}, "what": "one cell of amorphous Y₀.₈Pr₀.₂O₁.₅", "formula": "Pr8Y32O60", "method": "Quenched from the melt with the learned potential PET-MAD, which also gave the vibrations, and relaxed with its cell in r²SCAN (our DFT code). The gap with vibrations is from one snapshot, so its difference from the gap at rest is noisy. A gap is at Γ. It passes over one filled level for every 20 anions, and up to as many empty ones that are spread over fewer than ten atoms. The optical permittivity is from r²SCAN in VASP.", "check_against_measurements": {"summary": "This method failed its check, against internal photoemission from one group on 12 channels and photoemission from seven groups on silicon. Between channels, a change in the insulator's conduction edge over the channel's valence edge was 0.68 eV off (root mean square), where 0.5 was allowed and predicting no change gives 0.70. A change of insulator was 0.69 eV off for electrons, against 0.64, and 0.87 for holes, against 0.92. Without silica, both were about twice as far off as predicting no change. Against internal photoemission, the conduction edges of insulators other than silica lay 0.5 eV too low on silicon, on average, and 0.5 eV too high on germanium. Barriers for holes were 0.7 eV too high on average, and Al₂O₃'s and HfO₂'s on silicon 0.9 to 2.3 eV too high. Nine of the alloy channels weren't compared, SiGe among them. The channel's gap, which the barrier for electrons subtracts, is unchecked, as are the density, the permittivity and the bonds.", "properties": {}}, "known_limit": "Where our DFT code holds a lanthanide's 4f shell in the core, it uses pslibrary's PAW files with an added f projector. That projector was set by agreement with VASP, so a repeat in VASP isn't wholly independent.", "caveats": ["The learned potential treated Pr as La. DFT has Pr with its 4f shell in the core, so the edges leave out any 4f levels.", "By our own rule, a cell is partly crystallised if its cations' strongest Bragg peak is over half a perfect crystal's. Glassy ones have 0.15 to 0.4 of it, and some lie between.", "The hybrid's gaps of these glasses can miss those of real films by about 2 eV either way. Silica's is 9.9 eV against a measured 8.9 (Afanas'ev and Stesmans, 2000)."], "quench_ps": 13.8, "partly_crystallised": false, "density_g_cm3": 5.167, "optical_permittivity_zz": 3.793, "gap_ev": {"r2scan": 3.988, "hse06": 4.953, "dielectric_dependent_pbe0": 5.806, "dielectric_dependent_pbe0_with_vibrations": 5.482}, "cations": {"Pr": {"anions_around": 6.375, "median_bond_angstrom": 2.454}, "Y": {"anions_around": 6.031, "median_bond_angstrom": 2.282}}, "largest_force_left_ev_angstrom": 0.056, "structure_from_learned_potential": {"lattice_angstrom": [[11.691, 0.0, 0.0], [0.0, 11.691, 0.0], [0.0, 0.0, 11.691]], "sites_fractional": [["O", 0.7135, 0.6605, 0.0696], ["Y", 0.5342, 0.7871, 0.4478], ["Y", 0.1785, 0.9811, 0.1715], ["O", 0.7736, 0.6191, 0.8256], ["Pr", 0.0547, 0.7253, 0.4006], ["O", 0.0237, 0.0939, 0.1345], ["Y", 0.9528, 0.6731, 0.7871], ["Pr", 0.308, 0.4372, 0.1333], ["O", 0.4405, 0.5994, 0.0968], ["Y", 0.6081, 0.624, 0.702], ["Y", 0.1065, 0.6752, 0.0987], ["O", 0.5314, 0.4753, 0.7891], ["O", 0.7204, 0.5069, 0.6009], ["O", 0.2404, 0.5996, 0.2428], ["O", 0.3538, 0.7624, 0.3934], ["Y", 0.0609, 0.2966, 0.077], ["O", 0.0034, 0.4963, 0.7285], ["O", 0.9803, 0.6547, 0.9674], ["Y", 0.7815, 0.7564, 0.2219], ["O", 0.6196, 0.9548, 0.3983], ["O", 0.1816, 0.2846, 0.2197], ["Y", 0.782, 0.9447, 0.4984], ["O", 0.453, 0.3026, 0.1137], ["O", 0.886, 0.0356, 0.6447], ["O", 0.2646, 0.546, 0.7425], ["O", 0.3589, 0.0042, 0.8298], ["O", 0.1499, 0.8581, 0.5437], ["O", 0.4836, 0.1413, 0.3233], ["O", 0.6871, 0.2583, 0.8769], ["Y", 0.3257, 0.5642, 0.4066], ["Y", 0.2265, 0.8784, 0.8839], ["Y", 0.2351, 0.7073, 0.652], ["O", 0.4171, 0.2388, 0.7536], ["O", 0.7063, 0.4149, 0.1376], ["O", 0.669, 0.7677, 0.5787], ["O", 0.1606, 0.2991, 0.6872], ["Y", 0.4919, 0.9005, 0.754], ["O", 0.563, 0.7406, 0.8396], ["Y", 0.7241, 0.7971, 0.9207], ["Y", 0.9356, 0.9691, 0.0041], ["O", 0.8534, 0.8024, 0.3884], ["O", 0.9522, 0.5455, 0.4452], ["O", 0.9142, 0.3016, 0.1945], ["Y", 0.5846, 0.2848, 0.2408], ["Pr", 0.5649, 0.9906, 0.2084], ["O", 0.116, 0.7738, 0.7738], ["Y", 0.0118, 0.9082, 0.6808], ["Y", 0.2754, 0.1304, 0.7184], ["Pr", 0.4932, 0.3028, 0.9187], ["O", 0.123, 0.4772, 0.0447], ["Y", 0.1516, 0.4364, 0.8514], ["Y", 0.8097, 0.6512, 0.5098], ["O", 0.1723, 0.0653, 0.345], ["Y", 0.2789, 0.9395, 0.4493], ["O", 0.3671, 0.9411, 0.1852], ["O", 0.8974, 0.3796, 0.9531], ["Y", 0.0148, 0.1909, 0.7834], ["Y", 0.7488, 0.0967, 0.7751], ["O", 0.4483, 0.9191, 0.5621], ["O", 0.8891, 0.8616, 0.8452], ["O", 0.3326, 0.4286, 0.9342], ["O", 0.9257, 0.6183, 0.2019], ["Y", 0.0045, 0.1647, 0.31], ["Y", 0.5972, 0.4516, 0.4639], ["O", 0.6781, 0.1034, 0.5935], ["O", 0.1267, 0.2582, 0.9117], ["Pr", 0.3008, 0.2366, 0.3717], ["O", 0.2568, 0.3986, 0.4742], ["Y", 0.7882, 0.2487, 0.0422], ["Pr", 0.7869, 0.4146, 0.7803], ["Y", 0.0764, 0.435, 0.5524], ["Pr", 0.3777, 0.3988, 0.6523], ["Y", 0.3591, 0.751, 0.1928], ["Y", 0.5174, 0.1046, 0.5063], ["O", 0.8674, 0.0796, 0.4013], ["O", 0.6633, 0.1512, 0.1421], ["O", 0.712, 0.5818, 0.35], ["O", 0.4935, 0.3027, 0.5118], ["Y", 0.8556, 0.5428, 0.0399], ["O", 0.1455, 0.8153, 0.2449], ["O", 0.6465, 0.9619, 0.8442], ["Y", 0.8203, 0.2185, 0.5156], ["O", 0.1715, 0.6058, 0.5079], ["O", 0.9748, 0.3078, 0.4405], ["O", 0.8855, 0.1258, 0.9141], ["O", 0.3518, 0.7766, 0.7741], ["Pr", 0.4006, 0.6205, 0.9004], ["O", 0.9327, 0.7517, 0.6076], ["O", 0.566, 0.7642, 0.2501], ["O", 0.478, 0.4626, 0.309], ["O", 0.8651, 0.2641, 0.6908], ["Y", 0.8627, 0.4388, 0.3158], ["O", 0.475, 0.5889, 0.5438], ["O", 0.7871, 0.889, 0.0909], ["Y", 0.5944, 0.5686, 0.1875], ["O", 0.3202, 0.1087, 0.5353], ["O", 0.1021, 0.8962, 0.0222], ["O", 0.1192, 0.0327, 0.7744], ["O", 0.2705, 0.7364, 0.016], ["O", 0.7223, 0.3284, 0.3903]]}, "structure_after_r2scan": {"lattice_angstrom": [[11.691, -0.033, 0.01], [-0.033, 11.601, -0.036], [0.01, -0.036, 11.687]], "sites_fractional": [["O", 0.7361, 0.6436, 0.0712], ["Y", 0.5368, 0.7865, 0.4428], ["Y", 0.1916, 0.9896, 0.168], ["O", 0.7635, 0.6306, 0.81], ["Pr", 0.0473, 0.7237, 0.3866], ["O", 0.0292, 0.0878, 0.1397], ["Y", 0.9434, 0.6879, 0.7865], ["Pr", 0.3172, 0.4458, 0.1321], ["O", 0.4516, 0.6102, 0.0865], ["Y", 0.601, 0.6243, 0.6994], ["Y", 0.1183, 0.6967, 0.0993], ["O", 0.5167, 0.4801, 0.7897], ["O", 0.7099, 0.5001, 0.6004], ["O", 0.2457, 0.6093, 0.2334], ["O", 0.3609, 0.7565, 0.3895], ["Y", 0.0821, 0.2803, 0.0879], ["O", 0.9845, 0.5013, 0.7203], ["O", 0.017, 0.6257, 0.9475], ["Y", 0.7759, 0.7525, 0.2255], ["O", 0.6249, 0.9536, 0.4013], ["O", 0.2354, 0.266, 0.1906], ["Y", 0.78, 0.9256, 0.5172], ["O", 0.5099, 0.3686, 0.101], ["O", 0.8828, 0.0359, 0.6555], ["O", 0.2428, 0.5509, 0.7452], ["O", 0.3547, 0.0068, 0.8277], ["O", 0.1486, 0.8576, 0.5278], ["O", 0.488, 0.1435, 0.3181], ["O", 0.6864, 0.2666, 0.8796], ["Y", 0.32, 0.5649, 0.4026], ["Y", 0.2193, 0.8845, 0.8778], ["Y", 0.2289, 0.708, 0.645], ["O", 0.4053, 0.2439, 0.7514], ["O", 0.7421, 0.4118, 0.1594], ["O", 0.6649, 0.7611, 0.5752], ["O", 0.1531, 0.2871, 0.6733], ["Y", 0.4873, 0.9022, 0.7525], ["O", 0.5519, 0.7398, 0.8387], ["Y", 0.7118, 0.7893, 0.9286], ["Y", 0.9268, 0.9659, 0.017], ["O", 0.8483, 0.7924, 0.3918], ["O", 0.947, 0.5388, 0.4375], ["O", 0.9318, 0.2929, 0.2001], ["Y", 0.5923, 0.2793, 0.2405], ["Pr", 0.5796, 0.9856, 0.2095], ["O", 0.1076, 0.7857, 0.7607], ["Y", 0.0242, 0.9181, 0.6573], ["Y", 0.2732, 0.1291, 0.7075], ["Pr", 0.4938, 0.3209, 0.9064], ["O", 0.1102, 0.4697, 0.0742], ["Y", 0.1233, 0.4609, 0.8737], ["Y", 0.808, 0.6398, 0.5105], ["O", 0.1731, 0.0714, 0.342], ["Y", 0.2805, 0.9326, 0.4294], ["O", 0.3791, 0.9449, 0.1964], ["O", 0.8985, 0.3889, 0.9482], ["Y", 0.013, 0.1938, 0.784], ["Y", 0.7445, 0.098, 0.7849], ["O", 0.4499, 0.9146, 0.5588], ["O", 0.8799, 0.849, 0.8746], ["O", 0.3163, 0.4378, 0.937], ["O", 0.953, 0.6646, 0.1986], ["Y", 0.998, 0.1473, 0.3187], ["Y", 0.5846, 0.4455, 0.4655], ["O", 0.6711, 0.0948, 0.6047], ["O", 0.1153, 0.2743, 0.91], ["Pr", 0.3078, 0.2356, 0.3768], ["O", 0.2467, 0.399, 0.4707], ["Y", 0.7944, 0.2552, 0.0405], ["Pr", 0.7917, 0.4236, 0.7802], ["Y", 0.0687, 0.4317, 0.552], ["Pr", 0.3561, 0.4036, 0.6531], ["Y", 0.375, 0.7537, 0.1899], ["Y", 0.5188, 0.0995, 0.503], ["O", 0.8708, 0.0605, 0.4153], ["O", 0.6708, 0.1518, 0.1393], ["O", 0.7071, 0.5719, 0.35], ["O", 0.4772, 0.2986, 0.5105], ["Y", 0.8951, 0.5363, 0.0615], ["O", 0.1635, 0.8309, 0.2559], ["O", 0.643, 0.958, 0.8461], ["Y", 0.8171, 0.2026, 0.5271], ["O", 0.1627, 0.6068, 0.5013], ["O", 0.9659, 0.2959, 0.4441], ["O", 0.8839, 0.123, 0.9219], ["O", 0.3425, 0.7812, 0.7682], ["Pr", 0.39, 0.6267, 0.8953], ["O", 0.9143, 0.7709, 0.608], ["O", 0.5729, 0.7654, 0.2455], ["O", 0.4682, 0.4641, 0.3109], ["O", 0.8607, 0.2627, 0.6955], ["Y", 0.8529, 0.4139, 0.3251], ["O", 0.461, 0.5775, 0.5489], ["O", 0.7677, 0.8931, 0.1025], ["Y", 0.5999, 0.5467, 0.1728], ["O", 0.3218, 0.0986, 0.5273], ["O", 0.0977, 0.8901, 0.028], ["O", 0.1182, 0.0348, 0.7735], ["O", 0.2798, 0.7534, 0.014], ["O", 0.7121, 0.3102, 0.3984]]}, "run_times": ["r²SCAN and HSE06 on the channel's crystal in our DFT code (8 atoms): 26 s on 16 vCPUs (Intel Xeon).", "melt, quench and vibrations of the glass with PET-MAD, 6 runs (100 atoms): 2,038 to 2,684 s each on 4 vCPUs (AMD EPYC).", "r²SCAN relaxation of the glass in our DFT code, 6 runs (100 atoms): 202 to 702 s each on 16 vCPUs (AMD EPYC).", "levels of the glass in our DFT code, once with HSE06 and twice with dielectric-dependent PBE0, 6 runs (100 atoms): 234 to 413 s each on 16 vCPUs (AMD EPYC, Intel Xeon).", "melt and quench of the insulator on the channel with PET-MAD, 10 runs (214 atoms): 540 to 1,103 s each on 16 vCPUs (AMD EPYC, Intel Xeon).", "r²SCAN relaxation of the stack in our DFT code, 10 runs (214 atoms): 130 to 436 s each on 16 vCPUs (AMD EPYC, Intel Xeon)."]}